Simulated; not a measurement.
{"formula": "SiO2", "space_group": "P4_12_12", "property": "Pockels effect", "method": {"name": "r²SCAN perturbation theory for χ⁽²⁾, the Raman tensors, the Born charges and the vibrations at Γ, in a clamped cell at 0 K and at low optical frequency", "program": "The DFT code, with our own scripts for combining those by Veithen, Gonze and Ghosez's formula", "known_error": "In our tests on ten bulk crystals with gaps over 1.5 eV in r²SCAN, a main entry was typically 16% from the measured one and 0.6 to 1.3 times it, but three or four times off against films of AlN and GaN, and other entries were rougher."}, "notes": ["r is in Voigt's notation, with x, y and z along a, b and c. Symmetry gives the entries that aren't listed, and all change sign in the inverted crystal.", "Each largest value is over all polarisations of the light and directions of the field. The field's sense, which isn't given, is the one that makes r positive, and its parts' signs follow that.", "A field E changes the refractive index n by −n³rE/2.", "The remaining notes are on the crystal's structure and ground state.", "A real form can lie above another if it is made at high pressure or temperature. DFT can also misrank two forms, as r²SCAN puts rutile above anatase, and hcp Co above bcc.", "The gap in r²SCAN is typically 20 to 30% too narrow, by our tests."], "caution": "The crystal's structure or ground state is in some doubt; see the notes after the results.", "structure": {"cell": {"a": 4.982, "c": 6.921}, "sites": [["Si", "4a", 0.1979, 0.1979, 0], ["O", "8b", 0.1086, 0.7617, 0.4311]], "relaxed_in": "r²SCAN", "starting_structure": "a calculated one from the Materials Project"}, "values": {"largest_r_pm_per_V": 0.04, "largest_n3r_pm_per_V": 0.14, "largest_n3r_over_the_permittivity_along_the_field_pm_per_V": 0.04, "of_the_largest_r": {"light_polarised": "at θ = 46° from z, at any φ", "field": "at θ = 90° from z and at the light's φ plus 90°", "electrons_part_pm_per_V": 0.0, "ions_part_pm_per_V": 0.04, "clamped_permittivity_along_the_field": 3.99, "vibrations_that_give_most": [{"frequency_cm-1": 273, "part_pm_per_V": 0.04, "kinetic_energy": "100% on O"}, {"frequency_cm-1": 470, "part_pm_per_V": 0.03, "kinetic_energy": "71% on O and 29% on Si"}, {"frequency_cm-1": 1084, "part_pm_per_V": -0.02, "kinetic_energy": "77% on O and 23% on Si"}]}, "r_pm_per_V": {"r41": 0.04}, "electrons_parts_pm_per_V": {"r41": 0.0}, "ions_parts_pm_per_V": {"r41": 0.04}, "refractive_indices_for_light_polarised": {"across c": 1.485, "along c": 1.481}}, "measured": ["The measured refractive index is 1.484, for light polarised along c (Swanson and Tatge, 1953).", "The measured refractive index is 1.486, for light polarised in the basal plane (Swanson and Tatge, 1953).", "An index that is measured with visible or near-infrared light lies above its long-wavelength limit, and the more so the nearer the light is to the gap.", "Measured: refractive index 1.487 (at 589 nm, in the basal plane).", "Measured: refractive index 1.513 (keatite, at 589 nm, along c).", "Measured: refractive index 1.487 (low-temperature cristobalite (tetragonal), at 589 nm, in the basal plane).", "Measured: refractive index 1.484 (powder, at 589 nm, along c, grain immersion in white light).", "Measured: refractive index 1.522 (keatite, at 589 nm, in the basal plane)."], "ground_state": {"method": "r²SCAN", "program": "dft", "energy_above_hull_meV_per_atom": 7, "magnetic_order": "none"}, "notes_on_the_results": {"notes": ["The electrons' response keeps r²SCAN's own gap, which is about 6.3 eV on its k-mesh, though a mesh can miss the band edges. The cell is clamped, as above its acoustic resonances, so the part that a piezoelectric strain adds is left out.", "The product n³r is largest for about the same light and field as r.", "The ratio of n³r to the clamped permittivity along the field is largest for about the same light and field as r.", "The remaining notes are on the crystal's structure and ground state.", "The crystal's relaxation began in space group P2_12_12_1 with 24 atoms in the primitive cell, and ended within 0.03 Å of the higher symmetry of space group P4_12_12.", "The crystal lies 7 meV per atom above another structure of this formula, a measured one (COD 9005017) in space group P3_221."]}, "run_times": {"this_property": ["r²SCAN DFPT Raman tensors and χ⁽²⁾ with their ground state (12 atoms, 48 k-points, further k-points of its own for the field's response): 17 s on 16 vCPUs (AMD EPYC).", "r²SCAN DFPT Γ-point phonons, permittivity and Born charges with their ground state (12 atoms, 64 k-points, further k-points of its own for the field's response): 20 s on 16 vCPUs (AMD EPYC).", "Together these used 9.9 vCPU-minutes."]}}